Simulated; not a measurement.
{"formula": "CrCoIr6", "space_group": "P4/mmm", "property": "relaxed structure and formation energy", "method": {"name": "r²SCAN", "program": "dft", "known_error": "On magnetic metals in our tests, it missed measured formation enthalpies by 0.08 eV per atom and volumes by 2% on average. Its competing phases and elements may have used any of our builds. Put on one zero, their energies agreed within 0.13 meV per atom in nine of ten, but about one magnetic run in fifty ended in another state."}, "notes": ["A learned potential took the relaxation's first steps, and DFT finished it. No distortion of lower symmetry was looked for, except any that an order of spins or orbitals brings, so the crystal may be unstable against one.", "The values with spin–orbit coupling rest on a further run, with no atom moved and the spins started along c. All the others leave it out.", "The hull is built from a list of measured and predicted phases of these elements, in the same method. Most of those were relaxed by a learned potential and then loosely by DFT, which in a few left the potential's cell as it was.", "In our tests the cohesive energies of 22 transition metals missed by 0.4 eV per atom on average, and a compound carries its elements' errors in proportion.", "The states at the Fermi level are averaged over about 0.1 eV.", "A label such as Ir1 counts that element's sites, in the structure's order.", "The formation energy is relative to antiferromagnetic bcc Cr, ferromagnetic fcc Co (lower in r²SCAN than its usual form) and fcc Ir.", "Our list of phases has no other structure of this formula, so none was compared.", "r²SCAN puts the magnetic metals Cr, Fe and Co too low in energy beside many of their compounds, so one that has been made can seem unstable, most of all where that element is among its competing phases. In our tests, the formation energies of CoSb, Co₂P, Zr₂Co, HfCo₂, FeGe, FeSi and Cr₃Si lay about 0.1 to 0.2 eV per atom above measured ones, but those of Pt's alloys with Cr or Fe (CrPt₃, FePt, FePt₃ and Fe₃Pt) lay about as far below.", "r²SCAN can give a metal moments that are too large, or that the real one lacks, and can choose the wrong order."], "structure": {"cell": {"a": 5.374, "c": 3.79}, "sites": [["Cr", "1a", 0, 0, 0], ["Co", "1c", 0.5, 0.5, 0], ["Ir", "2f", 0, 0.5, 0], ["Ir", "4k", 0.2509, 0.2509, 0.5]], "relaxed_in": "r²SCAN", "before_relaxation": {"source": "a calculated one from the Alexandria database", "space_group": "P4/mmm", "cell": {"a": 5.393, "c": 3.805}, "sites": [["Cr", "1a", 0, 0, 0], ["Co", "1c", 0.5, 0.5, 0], ["Ir", "2f", 0, 0.5, 0], ["Ir", "4k", 0.2492, 0.2492, 0.5]]}}, "values": {"formation_energy_eV_per_atom": -0.103, "energy_above_hull_meV_per_atom": 33, "cohesive_energy_eV_per_atom": 6.47, "band_gap_eV": 0.0, "states_at_fermi_level_per_eV_per_atom": 0.77, "unenhanced_sommerfeld_coefficient_mJ_per_K2_per_mol_of_atoms": 1.82, "density_g_per_cm3": 19.18, "volume_Å3_per_atom": 13.68, "magnetic_order": "ferrimagnetic", "kind_of_order_is_decided_in_this_method": true, "net_moment_μB_per_formula_unit": 1.62, "formation_energy_with_spin_orbit_eV_per_atom": -0.106, "band_gap_with_spin_orbit_eV": 0.0, "states_at_fermi_level_with_spin_orbit_per_eV_per_atom": 0.79, "dimensions_of_bonding": 3, "is_polar": false, "nearest_neighbours_Å": {"Co–Ir": 2.68, "Ir–Ir": 2.68, "Cr–Ir": 2.69}, "neighbours": {"Cr": "12 Ir at 2.69 Å [cuboctahedron]", "Co": "12 Ir (8 at 2.68 and 4 at 2.69 Å) [cuboctahedron]", "Ir1": "8 Ir at 2.68 Å, 2 Cr at 2.69 Å and 2 Co at 2.69 Å [cuboctahedron]", "Ir2": "8 Ir (6 at 2.68 and 2 at 2.70 Å), 2 Co at 2.68 Å and 2 Cr at 2.69 Å [cuboctahedron]"}, "shortest_distances_of_other_pairs_Å": {"Cr–Cr": 3.79, "Co–Co": 3.79, "Cr–Co": 3.8}, "lowest_mixture_of_other_formulas": [{"formula": "CrIr7", "space_group": "Fm-3m", "share_of_atoms": 0.75, "formation_energy_eV_per_atom": -0.14, "structure_is_from": "Alexandria"}, {"formula": "CrIr3", "space_group": "Pm-3m", "share_of_atoms": 0.125, "formation_energy_eV_per_atom": -0.249, "structure_is_from": "the Materials Project"}, {"formula": "Co", "share_of_atoms": 0.125}], "energy_above_that_mixture_meV_per_atom": 33}, "run_times": {"relaxation_and_ground_state": ["The learned potential PET-OMat, first guess at the structure, which DFT may not use (8 atoms): 11 s on 4 vCPUs (AMD EPYC).", "r²SCAN single point, 14 runs: from 10 s (8 atoms, 72 k-points, spin-polarised) to 58 s (16 atoms, 192 k-points, spin-polarised, light settings) on 4 vCPUs (AMD EPYC), summing to 6.7 min.", "r²SCAN single point, 7 runs (spin-polarised, light settings): from 15 s (16 atoms, 216 k-points) to 25 s (32 atoms, 108 k-points) on 16 vCPUs (AMD EPYC), summing to 2.4 min.", "r²SCAN relaxation, 4 runs (8 atoms, spin-polarised): from 10 s (350 k-points, 5 steps) to 19 s (784 k-points, 4 steps) on 16 vCPUs (AMD EPYC), summing to 62 s.", "r²SCAN single point with band energies (8 atoms, 784 k-points, bands at 184 k-points, spin-polarised): 15 s on 16 vCPUs (AMD EPYC).", "r²SCAN single point with density of states (8 atoms, 250 k-points, 2,000-point k-mesh for the density of states, spin-polarised): 13 s on 16 vCPUs (AMD EPYC).", "r²SCAN+SOC single point with density of states (8 atoms, 250 k-points, 2,000-point k-mesh for the density of states): 33 s on 16 vCPUs (AMD EPYC).", "Together these used 99 vCPU-minutes."]}}